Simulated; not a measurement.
{"formula": "Fe(SeO4)F", "space_group": "C2/c", "property": "Bader charges", "method": {"name": "r²SCAN+U (U = 2.5 eV on Fe), with Bader's analysis of the density", "program": "our DFT code", "known_error": "In our tests on over 100 crystals, our DFT code's and VASP's mean charges of an element differed by 0.01 e in the median, and by about 0.3 e at most, in perchlorates, where our DFT code's match a calculation with all the electrons."}, "notes": ["A Bader charge is not an oxidation state: in a salt it's usually smaller, and in an alloy it also counts how the atoms share the space.", "Our own script averages the atoms' charges, and gives any maximum of the density on a bond between two like atoms of a non-metal or metalloid to those atoms.", "The remaining notes are on the crystal's structure and ground state.", "In our tests on oxides, the gap in r²SCAN with a U missed measured ones by 0.5 eV on average, and was about as often too wide as too narrow.", "r²SCAN+U can choose the wrong magnetic order, or give one to a crystal that really has none."], "values": {"mean_charges_e": {"Fe": 2.1, "Se": 3.05, "O": -1.1, "F": -0.74}, "mean_basin_volumes_Å3": {"Fe": 7.4, "Se": 8.0, "O": 15.1, "F": 14.2}}, "structure": {"cell": {"a": 7.587, "b": 7.308, "c": 7.513, "beta": 120.13}, "sites": [["Fe", "4a", 0, 0, 0], ["Se", "4e", 0, 0.3881, 0.25], ["O", "8f", 0.0185, 0.2639, 0.4416], ["O", "8f", 0.1975, 0.4757, 0.8385], ["F", "4e", 0, 0.9303, 0.25]], "relaxed_in": "r²SCAN+U (U = 2.5 eV on Fe)", "starting_structure": "a calculated one, made by putting other elements into a structure from the Materials Project or the Crystallography Open Database and relaxing it with the learned potential PET-OMat"}, "ground_state": {"method": "r²SCAN+U", "program": "our DFT code", "energy_above_hull_meV_per_atom": 0, "magnetic_order": "antiferromagnetic"}, "run_times": {"this_property": ["Our DFT code, r²SCAN+U single point with Bader charges (28 atoms, 5×5×5 k-mesh, spin-polarised): 31 s on 16 vCPUs (AMD EPYC)."]}}